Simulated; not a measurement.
{"fragment": "Mo(CH2CHCH2)Cp(CO)2", "formula": "MoC10H10O2", "covered_by": "O*, 16 in the cell, or 9.1 a nm²", "abbreviations": {"Cp": "cyclopentadienyl, C5H5"}, "face": "Mo(110)", "about": "Part of a network of reactions for the thermal atomic layer deposition of Mo on itself. The slab was cut from the crystal at rev-vdW-DF2's lattice (a = 3.149 Å), and is 6.7 Å thick, with its lowest 50% of atoms held. In rev-vdW-DF2's tests of this slab with Cl, CO and an adatom, a finer k-mesh than the energies' moved an energy of adsorption by up to 0.03 eV (1.5%), a wider cell (where the site was the same) by 0.02 eV (0.8%), and more held layers by 0.02 eV (0.9%), where the percentages are of those energies' mean size. ", "method": "Plane-wave PAW DFT in our DFT code. rev-vdW-DF2 made the structures and vibrations, from starts that learned potentials proposed, and r²SCAN+rVV10, optB88-vdW and RPBE are single points on those structures. optB88-vdW is close kin to rev-vdW-DF2, so their agreement shows little. RPBE has no dispersion, so it binds large fragments too weakly, to the slab and to each other. A star marks what is adsorbed. Energies are electronic, with no zero-point energy unless they say so. PET-MAD ran with D3 dispersion. The slab is Mo100, with its lowest 50 atoms held, in a cell of 1.75 nm² by 25 Å, with a dipole correction. Its k-mesh is 2×2 shifted for structures and 3×3 for energies, which are extrapolated from a Gaussian smearing of 0.2 eV. Each energy had a search for lower electronic states. rev-vdW-DF2's also tested for a magnet, and the other methods have spin only where it found one. In a bond or a structure the slab's atoms are marked (s) and the layer's (l), and z is from the slab's highest atom under the layer alone. Atoms count as bonded within 1.22 times the sum of their covalent radii plus 0.1 Å, and hollows of different stacking aren't told apart. Wavenumbers are with the slab held still, so by the reduced mass the stretch of a bond to one of its atoms is too low, by up to about half where that atom is much the lighter. The layer is held still too, so the stretch of a heavy atom's bond to one of its light atoms can be several times too low. The layer's copies are spectators, and whatever the equation names is added to them. Every structure has that same count, which stay whole on the slab but are arranged anew, and its energy is taken against the layer alone, as its own search arranged it, which needn't be the lowest way. What is added can squeeze the spectators into the rest of a small cell, which can cost more than on a wide face at this coverage. Only a metal atom that is added, bare or in a complex, may bond to spectators, and not if one of its ligands is their like. Any other bond to one counts as another species, and so as another step. Whether such a layer would form, or last at a process's temperature, isn't tested here.", "the_layer_alone_in_rev-vdW-DF2": {"copies_by_their_bonds": {"O to 3 Mo": 15, "O to 4 Mo": 1}}, "known_errors": ["Against 9 binding energies of H, O and small molecules on Ru, Rh and Ir, derived from measurements, the mean absolute error was 0.33 eV (29% of the mean size) in rev-vdW-DF2, 0.49 (43%) in r²SCAN+rVV10, 0.33 (29%) in optB88-vdW and 0.29 (25%) in RPBE. In rev-vdW-DF2, all of them were too strong. RPBE's error is mostly that of NH₃ and two alkanes, which it binds too weakly or not at all. In rev-vdW-DF2, 7 differences between them of over 0.2 eV (0.61 on average) were 25% off, and 100% had the right sign. So rev-vdW-DF2 missed our pass mark (0.2 eV and 25%, with differences under 50% off and 85% right in sign). Trends between faces are barely tested. No measured case had a halogen, a precursor or a large ligand, or was on Mo or a compound.", "In all 26 whole reactions that were checked against tabulated enthalpies (of metal halides, carbonyls and RuO₄), all four methods put the way from the gaseous precursor to the film too far uphill, by a mean 1.6 to 1.9 eV a molecule (47% to 57% of the mean size). Their spread doesn't show this error, and how it's shared among the steps is unknown.", "That check is of clean faces. Among spectators only two values were checked, water's binding among O on Ru and CO's barrier to burning among O on Rh (with 0.44 of a layer, against the measured 0.5), and the mean absolute error was 0.18 eV (20% of the mean size) in rev-vdW-DF2, 0.33 (37%) in r²SCAN+rVV10, 0.18 (21%) in optB88-vdW and 0.27 (30%) in RPBE. These are too few for a pass.", "A lower arrangement may exist. A fragment that is no step's reactant has seldom had such a start.", "Of 161 random states and tops on covered faces, a search twice as long from another seed found one lower by over 0.1 eV for 29 (18%), by 1.12 eV at most, and only a higher one for 25. It found one for 1 of the 2 that had none.", "In 14 random cases with no spin in the narrower cells, VASP's r²SCAN+rVV10 gave the saddles' heights over their two ends within 0.008 eV of this program's on average (1.0% of their mean size), and 0.04 eV at worst."], "search": "The learned potential PET-MAD relaxed 56 starts, and then 32 changes to the lowest. The starts brought the free molecule down onto the layer or into a hole in it, or took its poses from the clean face, so a lower form may lie behind a barrier. Another learned potential relaxed the lowest again. DFT relaxed 3 of the proposed structures.", "reaction": "Mo(CH2CHCH2)Cp(CO)2(g) → Mo(CH2CHCH2)Cp(CO)2*", "its_energy_eV": {"covered": {"rev-vdW-DF2": -3.39, "r²SCAN+rVV10": -3.94, "optB88-vdW": -3.0, "RPBE": -0.11, "range": "3.83 eV, 147% of their mean size (0.94 eV without RPBE)", "signs": "agree"}, "clean": {"rev-vdW-DF2": -5.17, "r²SCAN+rVV10": -5.74, "optB88-vdW": -4.85, "RPBE": -2.33}}, "rise_from_the_clean_face_eV": {"rev-vdW-DF2": 1.78, "r²SCAN+rVV10": 1.81, "optB88-vdW": 1.85, "RPBE": 2.22, "range": "0.44 eV, 23% of their mean size (0.07 eV without RPBE)", "signs": "agree"}, "entrance": "PET-MAD pressed the molecule through the layer onto the slab and lifted it off in several ways, and DFT relaxed only the highest point of the lowest one or two, with the height of its centre held and springs that keep its bonds from stretching far, which can raise it. A point whose layer then moved by over 0.8 Å is passed over, so the easiest way in may be lower. It lay 3.8 Å from the slab, and at -0.48 eV against the free molecule in rev-vdW-DF2. So no clear barrier over the gas was seen, but the potential may hide one further in. The layer moved by up to 0.5 Å in that relaxation, so a point further in may lie higher.", "in_rev-vdW-DF2": {"bonded": "Mo to 4 Mo; C to 3 Mo (×3); C to 1 Mo; C to 2 Mo; O to 2 Mo (×2)", "bonded_on_the_clean_face": "Mo to 4 Mo; C to 3 Mo (×3); H to 1 Mo; C to 1 Mo; C to 2 Mo; O to 1 Mo; O to 2 Mo", "bonds_to_the_slab_Å": {"Mo1–Mo(s)": [2.69, 3.08, 3.23, 3.25], "C2–Mo(s)": [2.31, 2.4, 2.61], "C5–Mo(s)": [2.19], "C7–Mo(s)": [2.38, 2.4], "C20–Mo(s)": [2.11, 2.29, 2.39], "O21–Mo(s)": [2.16, 2.38], "C22–Mo(s)": [2.14, 2.23, 2.44], "O23–Mo(s)": [2.15, 2.32]}, "own_bonds_Å": {"Mo1–C5": 2.46, "C2–C5": 1.52, "C5–C7": 1.47, "Mo1–C10": 2.36, "Mo1–C12": 2.35, "C10–C12": 1.43, "Mo1–C14": 2.35, "C12–C14": 1.42, "Mo1–C16": 2.38, "C14–C16": 1.43, "Mo1–C18": 2.4, "C10–C18": 1.43, "C16–C18": 1.41, "Mo1–C20": 2.08, "C20–O21": 1.35, "Mo1–C22": 2.02, "C22–O23": 1.34}, "bader_charge_e": -2.24, "bader_charges_e": {"Mo1": 1.23, "C2": -0.39, "C5": -0.37, "C7": -0.32, "C10": -0.14, "C12": -0.09, "C14": -0.11, "C16": -0.1, "C18": -0.12, "C20": -0.22, "O21": -1.06, "C22": -0.2, "O23": -1.05}, "work_function_eV": {"the_layer_alone": 5.62, "with_it": 4.75}, "wavenumbers_cm-1": "54 72 85 130 152 168 202 235 247 253 265 300 307 322 324 337 342 353 363 377 398 428 447 536 537 583 586 606 617 644 731 810 819 826 845 869 909 929 951 997 999 1011 1035 1048 1054 1059 1068 1099 1111 1115 1160 1196 1254 1327 1351 1358 1377 1415 1429 2749 2822 2983 3004 3016 3125 3128 3142 3151 3156", "to_the_nearest_spectators_Å": ["H3–O(l) 2.42", "C7–O(l) 2.63", "O23–O(l) 2.68"], "structure_Å": "Mo1 0.00 0.00 2.17; C2 -1.44 -3.43 1.73; H3 -2.43 -3.88 2.01; H4 -0.68 -4.02 2.27; C5 -1.45 -1.99 2.20; H6 -1.06 -1.92 3.22; C7 -2.79 -1.44 1.89; H8 -3.59 -2.15 2.16; H9 -3.01 -0.43 2.27; C10 0.69 -0.51 4.38; H11 1.02 -1.52 4.65; C12 1.52 0.53 3.89; H13 2.59 0.46 3.71; C14 0.71 1.68 3.65; H15 1.04 2.63 3.25; C16 -0.63 1.35 4.03; H17 -1.49 2.01 3.96; C18 -0.64 0.01 4.48; H19 -1.52 -0.53 4.83; C20 -0.85 1.66 1.26; O21 -1.27 2.89 1.60; C22 1.81 -0.24 1.30; O23 3.12 -0.33 1.58; Mo(s) -1.32 -1.76 0.02; Mo(s) -2.01 0.78 -0.26; Mo(s) 1.41 -1.76 -0.14; Mo(s) 0.73 0.95 -0.24; Mo(s) -3.03 -4.32 -0.14; Mo(s) -0.30 -4.30 -0.08; Mo(s) -3.88 -1.78 -0.19; Mo(s) -0.12 3.46 -0.13; Mo(s) -2.81 3.36 -0.16; Mo(s) 3.38 0.98 -0.10; Mo(s) 4.24 -1.63 0.01; O(l) -3.34 -5.92 1.08; O(l) -5.18 -0.85 1.00; O(l) 5.72 -0.78 1.09"}, "doubts": ["Some of these results are doubtful; see the notes after them."], "notes_on_the_results": {"doubts": ["On PET-MAD 19 of 112 starts of Mo(CH2CHCH2)Cp(CO)2* on the clean face broke up, so it may split as it lands. Its state is only the lowest that stayed whole."]}, "run_times": ["a search for a fragment's layers with the learned potential PET-MAD (137 atoms): 3,365 s on 16 vCPUs (AMD EPYC).", "anneals by molecular dynamics, and relaxations with a learned potential, and not DFT (116 atoms): 121 s on one shared H100.", "relaxations with a learned potential, and not DFT, 2 runs (116 to 139 atoms): 2 s each on one shared H100.", "rev-vdW-DF2 relaxation of a slab in our DFT code, 7 runs (116 to 139 atoms): 97 to 3,108 s each on 16 vCPUs (AMD EPYC, Intel Xeon).", "rev-vdW-DF2 single point on a slab in our DFT code, with a search for lower electronic states, 4 runs (116 atoms): 46 to 705 s each on 16 vCPUs (AMD EPYC).", "a search for a fragment's poses with the learned potential PET-MAD (123 atoms): 1,533 s on 16 vCPUs (AMD EPYC).", "a search for a fragment's poses among spectators with the learned potential PET-MAD (139 atoms): 1,862 s on 16 vCPUs (AMD EPYC).", "r²SCAN+rVV10 single point on a slab in our DFT code, with a search for lower electronic states, 4 runs (116 to 139 atoms): 399 to 829 s each on 16 vCPUs (AMD EPYC, Intel Xeon).", "optB88-vdW single point on a slab in our DFT code, with a search for lower electronic states, 4 runs (116 to 139 atoms): 96 to 202 s each on 16 vCPUs (AMD EPYC, Intel Xeon).", "RPBE single point on a slab in our DFT code, with a search for lower electronic states, 4 runs (116 to 139 atoms): 96 to 184 s each on 16 vCPUs (AMD EPYC, Intel Xeon).", "a run of our DFT code that needed more memory, 2 runs (116 to 139 atoms): 276 to 518 s each on 16 vCPUs (AMD EPYC, Intel Xeon).", "rev-vdW-DF2 single point on a slab in our DFT code, with a search for lower electronic states, 3 runs (116 to 139 atoms): 467 to 1,426 s each on 32 vCPUs (AMD EPYC, Intel Xeon).", "rev-vdW-DF2 force constants of an adsorbate by finite differences in our DFT code, 4 runs (139 atoms): 1,336 to 5,527 s each on 16 vCPUs (AMD EPYC, Intel Xeon).", "rev-vdW-DF2 relaxation with a molecule's height held in our DFT code, with the learned potential PET-MAD choosing the steps, 2 runs (139 atoms): 5,009 to 10,598 s each on 16 vCPUs (AMD EPYC, Intel Xeon)."]}